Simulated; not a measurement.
{"formula": "Pt2Ag3Au2", "space_group": "C2/m", "property": "plasma frequency and Fermi velocity", "method": {"name": "r²SCAN", "program": "The DFT code and BoltzTraP2 26.3.1", "known_error": "In our tests on 28 metals, its plasma frequencies missed the measured ones by 13% in the median and were mostly too high, most of all in the magnets Fe and FeSn, at 1.7 and 2.6 times the measured."}, "notes": ["BoltzTraP2 interpolated the bands from 11089 irreducible k-points. The sums over the Fermi surface are at 300 K, without spin–orbit coupling. The plasma frequency is Drude's, unscreened. All electrons are taken to have one mean free path λ, which isn't calculated. Correlations that make electrons heavier are left out."], "structure": {"cell": {"a": 9.052, "b": 4.098, "c": 6.345, "beta": 97.72}, "sites": [["Pt", "4i", 0.2841, 0, 0.8646], ["Ag", "2a", 0, 0, 0], ["Ag", "4i", 0.1457, 0, 0.4287], ["Au", "4i", 0.4302, 0, 0.2838]], "relaxed_in": "r²SCAN", "starting_structure": "a calculated one from the Alexandria database"}, "values": {"plasma_frequency_eV": 5.37, "rms_fermi_velocity_1e5_m_per_s": 8.05, "resistivity_times_mean_free_path_1e-16_ohm_m2": 14.6, "lowest_plasma_frequency_eV": 4.95, "highest_plasma_frequency_eV": 6.11, "resistivity_times_mean_free_path_along_best_axis_1e-16_ohm_m2": 12.0, "resistivity_times_mean_free_path_along_worst_axis_1e-16_ohm_m2": 16.7}, "ground_state": {"method": "r²SCAN", "program": "dft", "energy_above_hull_meV_per_atom": 50, "magnetic_order": "none"}, "notes_on_the_results": {"notes": ["The plasma frequency is 6.11 eV at 20° from the normal to the bc plane, 4.96 along b and 4.95 at 20° from c, with a root mean square of 5.37. On their own k-mesh, these sums have 0.28 states per eV and atom at the Fermi level.", "The resistivity times λ is 12.0 × 10⁻¹⁶ Ω m² at 10° from [101], 16.1 along b and 16.7 at 20° from c, with a harmonic mean of 14.6."]}, "run_times": {"this_property": ["r²SCAN single point with band energies, 20 runs (7 atoms, 400 k-points): from 9 s (bands at 320 k-points) to 26 s (bands at 1,232 k-points) on 16 vCPUs, summing to 5.7 min.", "BoltzTraP2, band interpolation and Boltzmann transport, 3 runs (7 atoms, 5 bands): from 10 s (205 irreducible k-points) to 20 s (1,411 irreducible k-points) on 4 vCPUs (AMD EPYC), summing to 43 s.", "BoltzTraP2, band interpolation and Boltzmann transport, 2 runs (7 atoms, 5 bands): 40 s (3,784 irreducible k-points) and 5.5 min (11,089 irreducible k-points) on 32 vCPUs (AMD EPYC).", "Together these used 4.9 vCPU-hours."]}}